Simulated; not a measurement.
{"formula": "ZnP2O6", "space_group": "Cc", "property": "orbital make-up of the electronic states", "method": {"name": "r²SCAN, with Löwdin's projections of the states", "program": "our DFT code", "known_error": "In our tests on 61 crystals, our DFT code and VASP agreed within 0.05 eV on a centre and 1 point on a share nine times in ten, but another choice of orbitals often changes a share by 10 to 60% of itself, and typically moves a centre by 0.1 eV, or by 0.3 for an early metal's d and 0.7 for a metal's p."}, "notes": ["Our DFT code projects the states on free atoms' orbitals, made orthogonal by Löwdin's method, and our own script averages over energy, so counts and shares are approximate.", "A shell's centre is the mean energy of the middle 80% of its filled states, over all its element's atoms, and its marks are the means around their 10% and 90% points. Its count includes its share of the bonds, so a formally empty shell has one too.", "What a shell has below the lowest energy that is counted, as in the 2s bands of N, O and F, is left out, so its count can be short.", "In our tests against measurement (in arXiv:1505.05245 and arXiv:2007.11150), r²SCAN put the d states of Zn and Cd 1.6 to 3.2 eV too high.", "Energies are from the valence-band top, and states are counted down to −12 eV, or −17 for Zn 3d. A shell may have gaps between its marks, so its centre is a mean and needn't be a level. Weight in a distant band can pull a mark far out, and the centre too.", "The shares of the highest filled and the lowest empty state are means over any states that are degenerate with them. Those within 0.3 eV can differ, since a flatter band nearby can outweigh that state.", "The remaining notes are on the crystal's structure and ground state.", "A real form can lie above another if it is made at high pressure or temperature. DFT can also misrank two forms, as r²SCAN puts rutile above anatase, and hcp Co above bcc.", "The gap in r²SCAN is typically 20 to 30% too narrow, by our tests."], "caution": "Some of these results are doubtful; see the notes after them.", "structure": {"cell": {"a": 7.658, "b": 7.628, "c": 16.346, "beta": 92.07}, "sites": [["Zn", "4a", 0, 0.0993, 0], ["Zn", "4a", 0.0896, 0.1937, 0.2155], ["P", "4a", 0.176, 0.2105, 0.7435], ["P", "4a", 0.1893, 0.4806, 0.3554], ["P", "4a", 0.4108, 0.0176, 0.9727], ["P", "4a", 0.4153, 0.2705, 0.108], ["O", "4a", 0.0016, 0.4328, 0.3895], ["O", "4a", 0.0361, 0.3027, 0.6817], ["O", "4a", 0.1177, 0.0316, 0.7657], ["O", "4a", 0.1542, 0.3242, 0.8235], ["O", "4a", 0.2195, 0.3607, 0.2857], ["O", "4a", 0.2204, 0.0371, 0.9563], ["O", "4a", 0.2331, 0.2084, 0.1201], ["O", "4a", 0.3212, 0.4926, 0.4238], ["O", "4a", 0.3515, 0.2314, 0.7088], ["O", "4a", 0.4501, 0.4618, 0.0974], ["O", "4a", 0.478, 0.1515, 0.506], ["O", "4a", 0.4881, 0.1711, 0.0307]], "relaxed_in": "r²SCAN", "starting_structure": "a measured one from the Crystallography Open Database"}, "values": {"filled_shells": {"Zn 3d": {"electrons_per_atom": 9.9, "centre_eV": -3.2, "lower_mark_eV": -5.2, "upper_mark_eV": -1.2}, "P 3p": {"electrons_per_atom": 1.1, "centre_eV": -5.65, "lower_mark_eV": -9.9, "upper_mark_eV": -1.7}, "O 2p": {"electrons_per_atom": 5.1, "centre_eV": -2.93, "lower_mark_eV": -7.3, "upper_mark_eV": -0.4}}, "shares_within_0.3_eV_of_the_valence_band_top_percent": {"O 2p": 88, "Zn 3d": 9, "P 3p": 1, "the rest": 2}, "shares_within_0.3_eV_of_the_conduction_band_bottom_percent": {"O 2p": 5, "P 3p": 1, "the rest": 94}, "shares_of_the_highest_filled_state_percent": {"O 2p": 93, "Zn 3d": 5, "P 3p": 1, "the rest": 2}, "shares_of_the_lowest_empty_state_percent": {"O 2p": 4, "the rest": 96}}, "ground_state": {"method": "r²SCAN", "program": "our DFT code", "energy_above_hull_meV_per_atom": 15, "magnetic_order": "none"}, "notes_on_the_results": {"notes": ["The rest of the states lies in shells that aren't named, such as most elements' outer s, or in no orbital, as between the atoms. At the conduction-band bottom it is so large that the named shells are a poor description. Most metals' empty p shells aren't projected on, so their neighbours' counts and shares take in part of that weight.", "The remaining notes are on the crystal's structure and ground state.", "The crystal lies 15 meV per atom above another structure of this formula, a measured one (COD 1007095) in space group C2/c."]}, "run_times": {"this_property": ["Our DFT code, r²SCAN single point with density of states (36 atoms, 75 k-points, 400-point k-mesh for the density of states): 2.2 min on 16 vCPUs (AMD EPYC)."]}}